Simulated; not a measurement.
{"series": "A free film of a compound in the phase monoclinic (P2₁/c) with (011) faces, 8 layers of cations thick, at +3% biaxial strain, bare", "what_changes": "the compound", "about": "These values are gathered from the members' own records, and the series may have further members that aren't given here. A pair of members is compared in the methods that have both. The methods disagree on it if two put it in opposite orders, each by more than any stated margin, and it's otherwise too close to tell if one is within that margin. Signs are counted likewise. A percentage is null where the mean size is within the margin. Agreement between methods doesn't show that they're right.", "quantities": [{"quantity": "the mean surface energy of its two faces, in J/m²", "methods_and_checks": ["Single points, in VASP unless another code is named, on r²SCAN+rVV10 structures that the learned potential PET-MAD searched, at 0 K with static nuclei. One-shot HSE06 is HSE06's energy and levels on r²SCAN+rVV10's orbitals, without self-consistency. r²SCAN+rVV10's bare surface energies, as means over Wulff shapes, against 17 measured on oxides, nearly all by calorimetry on powders: 28% off on average (our mark is 25%), and 7 are too large in size; the changes between them are 79% off (mark 50%), and 37 of 49 go the right way. This missed our marks. The measurements disagree too: monoclinic ZrO2 has 3.45 J/m² by its heat of solution (Radha et al., 2009), and 1.93 by that of adsorbing water (Drazin and Castro, 2015). r²SCAN+rVV10's shifts of the outer atoms, against 18 from diffraction on TiO2, Al2O3, MgO and ZnO: 64% off on average (our mark is 40%), and 12 are too large in size; 16 of 18 have the right sign. This missed our marks. A search with twice the effort, from another seed, found a lower form, by over 0.02 J/m², in 0 of 40 bare films that keep their phase. The largest gain was 0.00 J/m², or 0% of their mean surface energy. The records give the forms so found, but a film with no such start may have missed as much."], "members": [{"member": "HfO2", "r²SCAN+rVV10": 1.835, "r²SCAN": 1.613, "PBEsol": 1.504, "LDA": 1.682, "one-shot HSE06": 1.47, "HSE06": 1.465, "PBEsol in Quantum ESPRESSO": 1.485}, {"member": "ZrO2", "r²SCAN+rVV10": 1.669, "r²SCAN": 1.465, "PBEsol": 1.366, "LDA": 1.546, "one-shot HSE06": 1.349, "HSE06": 1.35}, {"member": "Hf0.5Zr0.5O2", "r²SCAN+rVV10": 1.748, "r²SCAN": 1.535, "PBEsol": 1.432, "LDA": 1.613, "one-shot HSE06": 1.407, "HSE06": 1.405}], "agreement": {"margin": 0.02, "all methods": {"on_each_member's_sign": {"agree": 3, "disagree": 0}, "on_each_pair's_order": {"agree": 3, "disagree": 0}}, "r²SCAN against r²SCAN+rVV10": {"on_each_member's_sign": {"agree": 3, "disagree": 0}, "on_each_pair's_order": {"agree": 3, "disagree": 0}, "mean_difference": -0.213, "mean_absolute_difference_as_percent_of_the_mean_size": 12.2, "mean_absolute_difference_in_changes_between_members_as_percent_of_their_mean_size": 10.8}, "PBEsol against r²SCAN+rVV10": {"on_each_member's_sign": {"agree": 3, "disagree": 0}, "on_each_pair's_order": {"agree": 3, "disagree": 0}, "mean_difference": -0.317, "mean_absolute_difference_as_percent_of_the_mean_size": 18.1, "mean_absolute_difference_in_changes_between_members_as_percent_of_their_mean_size": 16.9}, "LDA against r²SCAN+rVV10": {"on_each_member's_sign": {"agree": 3, "disagree": 0}, "on_each_pair's_order": {"agree": 3, "disagree": 0}, "mean_difference": -0.137, "mean_absolute_difference_as_percent_of_the_mean_size": 7.8, "mean_absolute_difference_in_changes_between_members_as_percent_of_their_mean_size": 18.1}, "one-shot HSE06 against r²SCAN+rVV10": {"on_each_member's_sign": {"agree": 3, "disagree": 0}, "on_each_pair's_order": {"agree": 3, "disagree": 0}, "mean_difference": -0.342, "mean_absolute_difference_as_percent_of_the_mean_size": 19.5, "mean_absolute_difference_in_changes_between_members_as_percent_of_their_mean_size": 27.1}, "HSE06 against r²SCAN+rVV10": {"on_each_member's_sign": {"agree": 3, "disagree": 0}, "on_each_pair's_order": {"agree": 3, "disagree": 0}, "mean_difference": -0.344, "mean_absolute_difference_as_percent_of_the_mean_size": 19.6, "mean_absolute_difference_in_changes_between_members_as_percent_of_their_mean_size": 30.7}}}, {"quantity": "the film's energy over the compound's usual crystal, in meV per cation", "methods_and_checks": ["Single points, in VASP unless another code is named, on r²SCAN+rVV10 structures that the learned potential PET-MAD searched, at 0 K with static nuclei. One-shot HSE06 is HSE06's energy and levels on r²SCAN+rVV10's orbitals, without self-consistency. r²SCAN+rVV10's bare surface energies, as means over Wulff shapes, against 17 measured on oxides, nearly all by calorimetry on powders: 28% off on average (our mark is 25%), and 7 are too large in size; the changes between them are 79% off (mark 50%), and 37 of 49 go the right way. This missed our marks. The measurements disagree too: monoclinic ZrO2 has 3.45 J/m² by its heat of solution (Radha et al., 2009), and 1.93 by that of adsorbing water (Drazin and Castro, 2015). r²SCAN+rVV10's shifts of the outer atoms, against 18 from diffraction on TiO2, Al2O3, MgO and ZnO: 64% off on average (our mark is 40%), and 12 are too large in size; 16 of 18 have the right sign. This missed our marks. A search with twice the effort, from another seed, found a lower form, by over 0.02 J/m², in 0 of 40 bare films that keep their phase. The largest gain was 0.00 J/m², or 0% of their mean surface energy. The records give the forms so found, but a film with no such start may have missed as much."], "members": [{"member": "HfO2", "r²SCAN+rVV10": 628.5, "r²SCAN": 546.7, "PBEsol": 520.1, "LDA": 610.0, "one-shot HSE06": 504.4, "HSE06": 502.8}, {"member": "ZrO2", "r²SCAN+rVV10": 579.4, "r²SCAN": 503.3, "PBEsol": 488.9, "LDA": 576.1, "one-shot HSE06": 477.2, "HSE06": 477.0}, {"member": "Hf0.5Zr0.5O2", "r²SCAN+rVV10": 602.6, "r²SCAN": 523.6, "PBEsol": 503.7, "LDA": 592.6, "one-shot HSE06": 490.2, "HSE06": 489.3}], "agreement": {"margin": 3.0, "all methods": {"on_each_member's_sign": {"agree": 3, "disagree": 0}, "on_each_pair's_order": {"agree": 3, "disagree": 0}}, "r²SCAN against r²SCAN+rVV10": {"on_each_member's_sign": {"agree": 3, "disagree": 0}, "on_each_pair's_order": {"agree": 3, "disagree": 0}, "mean_difference": -79.0, "mean_absolute_difference_as_percent_of_the_mean_size": 13.1, "mean_absolute_difference_in_changes_between_members_as_percent_of_their_mean_size": 11.6}, "PBEsol against r²SCAN+rVV10": {"on_each_member's_sign": {"agree": 3, "disagree": 0}, "on_each_pair's_order": {"agree": 3, "disagree": 0}, "mean_difference": -99.3, "mean_absolute_difference_as_percent_of_the_mean_size": 16.4, "mean_absolute_difference_in_changes_between_members_as_percent_of_their_mean_size": 36.5}, "LDA against r²SCAN+rVV10": {"on_each_member's_sign": {"agree": 3, "disagree": 0}, "on_each_pair's_order": {"agree": 3, "disagree": 0}, "mean_difference": -10.6, "mean_absolute_difference_as_percent_of_the_mean_size": 1.8, "mean_absolute_difference_in_changes_between_members_as_percent_of_their_mean_size": 31.0}, "one-shot HSE06 against r²SCAN+rVV10": {"on_each_member's_sign": {"agree": 3, "disagree": 0}, "on_each_pair's_order": {"agree": 3, "disagree": 0}, "mean_difference": -113.0, "mean_absolute_difference_as_percent_of_the_mean_size": 18.7, "mean_absolute_difference_in_changes_between_members_as_percent_of_their_mean_size": 44.6}, "HSE06 against r²SCAN+rVV10": {"on_each_member's_sign": {"agree": 3, "disagree": 0}, "on_each_pair's_order": {"agree": 3, "disagree": 0}, "mean_difference": -114.0, "mean_absolute_difference_as_percent_of_the_mean_size": 18.9, "mean_absolute_difference_in_changes_between_members_as_percent_of_their_mean_size": 47.5}}}, {"quantity": "the film's gap, in eV", "methods_and_checks": ["Single points, in VASP unless another code is named, on r²SCAN+rVV10 structures that the learned potential PET-MAD searched, at 0 K with static nuclei. One-shot HSE06 is HSE06's energy and levels on r²SCAN+rVV10's orbitals, without self-consistency. The crystals' ionisation energies in HSE06, one-shot or self-consistent, against 9 from photoemission on oxides and GaN: 7% off on average (our mark is 10%), and 3 are too large in size; the changes between them are 71% off (mark 50%), and 24 of 27 go the right way. This missed our marks. A search with twice the effort, from another seed, found a lower form, by over 0.02 J/m², in 0 of 40 bare films that keep their phase. The largest gain was 0.00 J/m², or 0% of their mean surface energy. The records give the forms so found, but a film with no such start may have missed as much. One-shot gaps are wider than self-consistent ones by 10% in TiO2, 32% in CeO2, and within 5% of them in our other compounds that had both."], "members": [{"member": "HfO2", "r²SCAN+rVV10": 4.43, "one-shot HSE06": 5.44, "HSE06": 5.3}, {"member": "ZrO2", "r²SCAN+rVV10": 4.09, "one-shot HSE06": 5.26, "HSE06": 5.14}, {"member": "Hf0.5Zr0.5O2", "r²SCAN+rVV10": 4.11, "one-shot HSE06": 5.28, "HSE06": 5.15}], "agreement": {"margin": 0.05, "all methods": {"on_each_member's_sign": {"agree": 3, "disagree": 0}, "on_each_pair's_order": {"agree": 2, "disagree": 0, "too_close_to_tell": 1}}, "one-shot HSE06 against r²SCAN+rVV10": {"on_each_member's_sign": {"agree": 3, "disagree": 0}, "on_each_pair's_order": {"agree": 2, "disagree": 0, "too_close_to_tell": 1}, "mean_difference": 1.12, "mean_absolute_difference_as_percent_of_the_mean_size": 26.5, "mean_absolute_difference_in_changes_between_members_as_percent_of_their_mean_size": 47.1}, "HSE06 against r²SCAN+rVV10": {"on_each_member's_sign": {"agree": 3, "disagree": 0}, "on_each_pair's_order": {"agree": 2, "disagree": 0, "too_close_to_tell": 1}, "mean_difference": 0.987, "mean_absolute_difference_as_percent_of_the_mean_size": 23.4, "mean_absolute_difference_in_changes_between_members_as_percent_of_their_mean_size": 52.9}}}, {"quantity": "the crystal's ionisation energy through the film's faces, as their mean, in eV", "methods_and_checks": ["Single points, in VASP unless another code is named, on r²SCAN+rVV10 structures that the learned potential PET-MAD searched, at 0 K with static nuclei. One-shot HSE06 is HSE06's energy and levels on r²SCAN+rVV10's orbitals, without self-consistency. The crystals' ionisation energies in HSE06, one-shot or self-consistent, against 9 from photoemission on oxides and GaN: 7% off on average (our mark is 10%), and 3 are too large in size; the changes between them are 71% off (mark 50%), and 24 of 27 go the right way. This missed our marks. A search with twice the effort, from another seed, found a lower form, by over 0.02 J/m², in 0 of 40 bare films that keep their phase. The largest gain was 0.00 J/m², or 0% of their mean surface energy. The records give the forms so found, but a film with no such start may have missed as much. One-shot gaps are wider than self-consistent ones by 10% in TiO2, 32% in CeO2, and within 5% of them in our other compounds that had both."], "members": [{"member": "HfO2", "r²SCAN+rVV10": 6.26, "one-shot HSE06": 6.99, "HSE06": 6.92}, {"member": "ZrO2", "r²SCAN+rVV10": 6.2, "one-shot HSE06": 6.92, "HSE06": 6.85}, {"member": "Hf0.5Zr0.5O2", "r²SCAN+rVV10": 6.21, "one-shot HSE06": 6.94, "HSE06": 6.87}], "agreement": {"margin": 0.05, "all methods": {"on_each_member's_sign": {"agree": 3, "disagree": 0}, "on_each_pair's_order": {"agree": 1, "disagree": 0, "too_close_to_tell": 2}}, "one-shot HSE06 against r²SCAN+rVV10": {"on_each_member's_sign": {"agree": 3, "disagree": 0}, "on_each_pair's_order": {"agree": 1, "disagree": 0, "too_close_to_tell": 2}, "mean_difference": 0.727, "mean_absolute_difference_as_percent_of_the_mean_size": 11.7, "mean_absolute_difference_in_changes_between_members_as_percent_of_their_mean_size": null}, "HSE06 against r²SCAN+rVV10": {"on_each_member's_sign": {"agree": 3, "disagree": 0}, "on_each_pair's_order": {"agree": 1, "disagree": 0, "too_close_to_tell": 2}, "mean_difference": 0.657, "mean_absolute_difference_as_percent_of_the_mean_size": 10.6, "mean_absolute_difference_in_changes_between_members_as_percent_of_their_mean_size": null}}}, {"quantity": "the mean surface stress, in N/m", "methods_and_checks": ["Single points, in VASP unless another code is named, on r²SCAN+rVV10 structures that the learned potential PET-MAD searched, at 0 K with static nuclei. One-shot HSE06 is HSE06's energy and levels on r²SCAN+rVV10's orbitals, without self-consistency. It hasn't been checked against measurements. A search with twice the effort, from another seed, found a lower form, by over 0.02 J/m², in 0 of 40 bare films that keep their phase. The largest gain was 0.00 J/m², or 0% of their mean surface energy. The records give the forms so found, but a film with no such start may have missed as much."], "members": [{"member": "HfO2", "r²SCAN+rVV10": -1.05}, {"member": "ZrO2", "r²SCAN+rVV10": -0.92}, {"member": "Hf0.5Zr0.5O2", "r²SCAN+rVV10": -0.94}]}]}